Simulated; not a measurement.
{"material": "amorphous Si₁₅Se₈₅", "nominal_atomic_percent": {"Se": 85.0, "Si": 15.0}, "how_its_cells_were_made": "A learned potential (a NEP) cooled 6 melts of about 100 atoms (starting temperature 1200 K) at 0.7 K/ps, under 0.3 GPa, and another, PET-MAD, annealed them. VASP, in r²SCAN+rVV10 without spin, then relaxed each glass's atoms and volume at 0 K. The melts were cooled under a load, which was chosen to bring six trial glasses near their measured densities. So fast a quench leaves more disorder than a real glass has, and the composition may really crystallise or unmix.", "cell": "Number 6 of 6. One cell's values scatter about the glass's.", "atoms_in_the_cell": {"Se": 85, "Si": 15}, "structure": {"method": "A learned potential's quench, last relaxed in r²SCAN+rVV10 by our DFT code.", "cubic_cell_side_angstrom": 14.727, "positions_angstrom": {"Se": [[10.39, 9.17, 7.67], [9.55, 9.82, 2.53], [0.46, 13.67, 1.33], [6.63, 9.06, 14.65], [2.56, 2.1, 6.15], [11.38, 14.12, 0.3], [4.88, 12.67, 11.15], [5.41, 5.48, 12.74], [4.51, 2.1, 0.43], [1.08, 12.66, 11.55], [5.45, 5.5, 0.44], [3.73, 8.44, 12.35], [8.63, 12.54, 7.73], [2.36, 11.67, 4.98], [4.11, 14.23, 2.9], [1.41, 3.16, 14.05], [4.25, 2.02, 7.74], [4.3, 7.33, 8.84], [8.88, 5.54, 14.44], [13.7, 10.31, 7.21], [11.02, 3.02, 8.33], [8.44, 8.82, 8.96], [0.75, 10.97, 13.15], [5.87, 11.1, 4.19], [11.07, 10.72, 1.07], [11.46, 2.97, 14.27], [9.91, 7.72, 14.63], [6.96, 8.14, 3.76], [14.47, 2.07, 7.8], [10.14, 4.39, 12.88], [8.14, 6.11, 3.34], [5.4, 5.38, 9.55], [8.53, 13.4, 12.43], [2.95, 8.24, 14.59], [12.18, 7.13, 14.72], [11.42, 7.8, 11.15], [6.6, 4.58, 4.14], [8.42, 0.89, 13.24], [3.15, 10.67, 8.68], [1.12, 5.37, 8.94], [9.81, 2.87, 6.32], [6.7, 4.76, 6.48], [10.87, 11.56, 10.51], [5.02, 1.8, 12.86], [13.11, 10.62, 13.37], [0.67, 0.63, 2.95], [12.64, 9.42, 4.16], [3.84, 3.6, 9.46], [13.03, 4.34, 11.25], [1.67, 0.93, 13.23], [6.41, 10.88, 11.48], [9.54, 11.39, 4.34], [5.44, 7.98, 6.85], [0.69, 1.74, 9.97], [7.46, 14.54, 4.57], [11.69, 0.45, 11.52], [9.41, 14.54, 8.77], [4.74, 13.54, 6.73], [13.23, 10.11, 2.07], [7.49, 12.99, 1.44], [1.08, 13.42, 8.09], [6.55, 1.99, 1.61], [0.09, 7.55, 12.09], [2.27, 5.75, 1.99], [11.91, 1.85, 3.05], [6.72, 9.76, 7.7], [14.22, 10.14, 9.49], [12.05, 7.08, 4.07], [6.62, 3.5, 12.51], [4.87, 13.45, 13.35], [10.39, 0.25, 2.27], [13.48, 0.6, 4.28], [13.83, 6.58, 8.49], [4.76, 7.67, 3.05], [12.37, 1.09, 8.05], [0.06, 6.61, 1.64], [0.88, 7.91, 5.06], [2.55, 6.33, 5.75], [14.56, 4.31, 4.48], [2.02, 4.44, 12.19], [3.81, 11.54, 14.29], [12.31, 12.24, 7.02], [7.58, 2.63, 7.0], [14.42, 0.06, 14.14], [3.42, 3.05, 4.13]], "Si": [[13.28, 6.55, 10.69], [4.35, 12.73, 4.61], [10.68, 0.97, 13.53], [6.35, 14.66, 2.56], [10.1, 13.69, 10.8], [2.84, 12.33, 7.12], [10.56, 11.38, 8.24], [0.43, 3.92, 10.61], [14.22, 6.48, 3.86], [12.85, 8.36, 12.87], [7.65, 12.43, 3.66], [1.22, 11.63, 9.5], [2.03, 4.84, 4.12], [5.15, 10.01, 13.17], [5.02, 7.68, 0.76]]}}, "density": {"method": "The volume that VASP's r²SCAN+rVV10 gave after the learned potential's quench.", "known_error": "It was about 4% under the measured density in 32 chalcogenide glasses and films.", "g_per_cm3": 3.71}, "thermal_conductivity": {"method": "Calculated by the harmonic theory of Allen and Feldman, in r²SCAN+rVV10 without spin, by our plane-wave PAW DFT code. That relaxed the cell's atoms again at its volume, to 0.003 eV/Å, and found its force constants by perturbation theory, at 300 eV and Γ. They were interpolated to 4×4×4 wavevectors, with the long-ranged forces of the Born charges. A mode's diffusivity sums its couplings to the others by the heat flux, and we gave that sum's delta function a Gaussian's standard deviation of 0.4 meV, which is four spacings of the lower half of the modes. The modes have Bose–Einstein statistics, and the structure is frozen at every temperature. Anharmonicity, the long free paths of sound waves, any electrons' heat and a film's interfaces are left out.", "known_error": "It usually reads low, and it failed its check on changes. For about 35 chalcogenide glasses and films at room temperature, it gave a median of about 0.75 of the measured value, and 0.6 to 1.15 for eight in ten. Most bulk selenides read about 0.7, as did Ge₂Sb₂Te₅, the best-measured film, while one laboratory's films and two Te-rich glasses mostly read high. It followed the changes among bulk Ge–Ga–Se glasses, but among like tellurides it did worse than assuming none. Other temperatures are unchecked, and many such glasses soften or crystallise below 600 K.", "at_300_k_w_per_m_k": 0.116, "along_x_y_and_z_at_300_k_w_per_m_k": [0.127, 0.117, 0.103], "by_temperature_w_per_m_k": {"100 K": 0.105, "150 K": 0.111, "200 K": 0.113, "250 K": 0.115, "300 K": 0.116, "400 K": 0.117, "500 K": 0.117, "600 K": 0.117}}, "dielectric_response": {"method": "Perturbation theory in r²SCAN+rVV10 by our DFT code, on one shifted k-point, with the ions' part from the harmonic modes at Γ. One soft mode can dominate that part in a cell.", "known_error": "These weren't checked against measurements, and defect levels in a quenched cell's gap can inflate them. In 99 chalcogenide cells the electronic constant was a median 6% above that of a method in VASP, and the static one 9%.", "electronic_dielectric_constant": 5.71, "static_dielectric_constant": 6.83, "mean_born_charges_e": {"Se": -0.39, "Si": 2.21}}, "run_times": ["r²SCAN+rVV10 relaxation, perturbation theory with a field and Allen–Feldman sums in our DFT code (100 atoms): 1,017 s on 16 vCPUs (AMD EPYC)."]}